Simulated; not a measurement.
{"formula": "Sr2CaWO6", "space_group": "I4/m", "property": "point defect", "of": {"defect": "Li on Ca's site"}, "method": {"name": "HSE06 supercell at one k-point, with the atoms held where r²SCAN left them after a search in PBEsol, and corrected for its size", "program": "VASP 6.6.1, with our DFT code for the band gap and the permittivities, and pydefect 0.10.1 for the correction"}, "notes": ["Charges from +1 to −1 were calculated, in a supercell of 60 atoms whose images lie 10.0 Å apart. There, at one mean-value k-point, away from Γ, VASP relaxed eleven defect structures with PBEsol, and then, with r²SCAN, the best at each charge that the defect held. A relaxation stops, often at its first step in the second functional, once it is predicted to gain under 4 meV more in the first or 8 meV in the second, and that gain is counted. One that runs out of steps may have up to 50 meV left. The size correction (after Kumagai and Oba) uses a static permittivity of 18 to 32 by axis.", "This Li has no valence electron left to give once the defect's charge is −1, so at +1 the further holes are on the host's atoms. Only the nearest neighbours are listed, so longer bonds may be left out.", "In such a compound of W, HSE06's gap may be too wide as well as too narrow, and the levels' depths err with it.", "The remaining notes are on the crystal's structure and ground state.", "A real form can lie above another if it is made at high pressure or temperature. DFT can also misrank two forms, as r²SCAN puts rutile above anatase, and hcp Co above bcc.", "In a wide-gap oxide of Ti, V, Nb, Ta, Mo or W, the gap in r²SCAN is typically 0 to 15% below the measured edge of absorption, by our tests."], "caution": "Some of these results are doubtful; see the notes after them.", "values": {"host_band_gap_eV": 4.53, "stable_charges": null, "transition_levels": [{"charges": "+1/-1", "above_valence_band_eV": null, "below_conduction_band_eV": null}]}, "structure": {"cell": {"a": 5.754, "c": 8.355}, "sites": [["Sr", "4d", 0, 0.5, 0.25], ["Ca", "2a", 0, 0, 0], ["W", "2b", 0, 0, 0.5], ["O", "4e", 0, 0, 0.2694], ["O", "8h", 0.2091, 0.3366, 0]], "relaxed_in": "r²SCAN", "starting_structure": "a calculated one from the Materials Project"}, "ground_state": {"method": "r²SCAN", "program": "our DFT code", "energy_above_hull_meV_per_atom": 17, "magnetic_order": "none"}, "notes_on_the_results": {"notes": ["The perfect crystal gains by a distortion that a defect or a carrier set off in another calculation, so it is probably unstable at 0 K, and these numbers are for the undistorted form.", "VASP then ran HSE06 on three of the defect's structures and on the perfect cell, with the atoms held. Those are the states that were stable in r²SCAN or might become so, and the hybrid hasn't tested any other charge. The valence-band top is the perfect cell's highest level, moved by r²SCAN's step from its k-point to the true top, and the gap of 4.5 eV is HSE06's by our DFT code. These values leave out spin–orbit coupling, which narrows the ground state's gap by 0.03 eV.", "The study in r²SCAN has these doubts. At a charge of +1, but for the move of the valence-band top to HSE06's, holes are bound hardly more deeply than in the perfect crystal, if at all, and may lie on the host. So that charge isn't counted. Whether a charge more positive than −1 is stable isn't known, since that turns on an energy that this method can't give. The hybrid ran only on its structures, so a level beside a charge of +1 isn't settled here either.", "As the Fermi level rises through the gap, the defect's charge seems to go from +1 to −1. (+1/−1) isn't settled, and came out 1.12 eV above the valence-band top and 3.41 eV below the conduction-band bottom. It takes more than one electron at once (negative U), and there the charge 0 lies 0.36 eV higher.", "Counting from the valence-band top, the study from r²SCAN's energies, in the same gap, has (+1/−1) at 1.02 eV. Not all of that study's levels are settled.", "At a charge of −1, it has 6 O at 2.13 to 2.29 Å, where Ca had 6 O at 2.25 to 2.28 Å. At a charge of +1, it has 5 O at 2.03 to 2.38 Å, where Ca had 6 O at 2.25 to 2.28 Å (of which 1 O is now 2.53 Å away), and one O atom has moved 0.9 Å off its site, and two O have formed a bond of 1.51 Å.", "The remaining notes are on the crystal's structure and ground state.", "The crystal lies 17 meV per atom above another structure of this formula, a measured one (COD 2104688) in space group P2_1/c."], "on_the_method": {"known_error": "Only two deep acceptors' levels were checked, which were 0.06 and 0.13 eV deeper than measured."}}, "run_times": {"this_property": ["Our DFT code, HSE06 single point with band energies (10 atoms, 4×4×4 k-mesh, bands at 3 k-points): 25 s on 16 vCPUs (AMD EPYC).", "Our DFT code, r²SCAN single point with band energies (10 atoms, 5×5×5 k-mesh, bands at 4 k-points): 8 s on 4 vCPUs (AMD EPYC).", "Our DFT code, r²SCAN DFPT Γ-point phonons, permittivity and Born charges with their ground state (10 atoms, 4×4×4 k-mesh, further k-points of its own for the field's response): 13 s on 16 vCPUs (AMD EPYC).", "pydefect, finite-size charge corrections, 11 runs: 2 to 3 s each on 4 vCPUs, summing to 23 s.", "Its runs, timed or not, include those on the perfect crystal, and the semilocal search for the defect's structures."]}}